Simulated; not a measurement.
{"series": "Core levels of the products of the adsorption of Mo(NMe2)4 on hydroxylated amorphous oxides", "what_changes": "the oxide", "about": "These values are gathered from the members' own records, and the series may have further members that aren't given here. A pair of members is compared in the methods that have both. The methods disagree on it if two put it in opposite orders, each by more than any stated margin, and it's otherwise too close to tell if one is within that margin. Signs are counted likewise. A percentage is null where the mean size is within the margin. Agreement between methods doesn't show that they're right.", "quantities": [{"quantity": "Mo 3d5/2 binding energy from the clean face's vacuum level, in eV", "methods_and_checks": ["Plane-wave PAW DFT in VASP 6.6.1, as the difference of total energies with and without a core hole, corrected on a surface for the hole's periodic images. Each functional takes the same structure, which r²SCAN+rVV10 in our DFT code relaxed, mostly from a learned potential's proposal. Each element's binding energies are tied to one measured line, so the functionals' agreement on their size shows little, and it's their changes between members that test them. The runs have a frozen core, and on our test molecules r²SCAN's 2p shifts of Al, Si, P and S were on average 6 to 7% larger than all-electron PySCF's, by up to 0.6 eV, and some metals' were off by as large a share or more. A small shift whose initial- and final-state parts nearly cancel can be off by a larger one. A member with unlike atoms of an element gives the sort that its note names. Unless the quantity names an element, that atom can be of another element from one member to the next, as the one that binds comes first. Outside metals each face has its own zero, its vacuum level, so a change of binding energy between faces includes that of their potentials, and spectra wouldn't show it as it stands. Members can differ in their site and coverage, and their own records have the known errors."], "members": [{"member": "amorphous Al₂O₃ with 7.2 OH per nm²", "note": "3d5/2 of Mo in C8H25MoN4, bonded to 4 N, and to O of the surface; its sort is unchecked against measurements", "r²SCAN": 234.59, "HSE06": 235.16, "PBEsol": 234.24}, {"member": "amorphous SiO₂ with 4.1 OH per nm²", "note": "3d5/2 of Mo in C8H25MoN4, bonded to 4 N, and to 2 O of the surface; its sort is unchecked against measurements", "r²SCAN": 233.84, "HSE06": 234.37, "PBEsol": 233.55}], "agreement": {"margin": 0.1, "all methods": {"on_each_member's_sign": {"agree": 2, "disagree": 0}, "on_each_pair's_order": {"agree": 1, "disagree": 0}}, "HSE06 against r²SCAN": {"on_each_member's_sign": {"agree": 2, "disagree": 0}, "on_each_pair's_order": {"agree": 1, "disagree": 0}, "mean_difference": 0.55, "mean_absolute_difference_as_percent_of_the_mean_size": 0.2, "mean_absolute_difference_in_changes_between_members_as_percent_of_their_mean_size": 5.3}, "PBEsol against r²SCAN": {"on_each_member's_sign": {"agree": 2, "disagree": 0}, "on_each_pair's_order": {"agree": 1, "disagree": 0}, "mean_difference": -0.32, "mean_absolute_difference_as_percent_of_the_mean_size": 0.1, "mean_absolute_difference_in_changes_between_members_as_percent_of_their_mean_size": 8.0}}}, {"quantity": "shift from free Mo(NMe2)4's Mo bonded to 4 N, in eV", "methods_and_checks": ["Plane-wave PAW DFT in VASP 6.6.1, as the difference of total energies with and without a core hole, corrected on a surface for the hole's periodic images. Each functional takes the same structure, which r²SCAN+rVV10 in our DFT code relaxed, mostly from a learned potential's proposal. Each element's binding energies are tied to one measured line, so the functionals' agreement on their size shows little, and it's their changes between members that test them. The runs have a frozen core, and on our test molecules r²SCAN's 2p shifts of Al, Si, P and S were on average 6 to 7% larger than all-electron PySCF's, by up to 0.6 eV, and some metals' were off by as large a share or more. A small shift whose initial- and final-state parts nearly cancel can be off by a larger one. A member with unlike atoms of an element gives the sort that its note names. Unless the quantity names an element, that atom can be of another element from one member to the next, as the one that binds comes first. Outside metals each face has its own zero, its vacuum level, so a change of binding energy between faces includes that of their potentials, and spectra wouldn't show it as it stands. Members can differ in their site and coverage, and their own records have the known errors."], "members": [{"member": "amorphous Al₂O₃ with 7.2 OH per nm²", "note": "3d5/2 of Mo in C8H25MoN4, bonded to 4 N, and to O of the surface; counted from free Mo(NMe2)4's Mo bonded to 4 N; its sort is unchecked against measurements", "r²SCAN": 1.09, "HSE06": 1.14, "PBEsol": 0.97}, {"member": "amorphous SiO₂ with 4.1 OH per nm²", "note": "3d5/2 of Mo in C8H25MoN4, bonded to 4 N, and to 2 O of the surface; counted from free Mo(NMe2)4's Mo bonded to 4 N; its sort is unchecked against measurements", "r²SCAN": 0.34, "HSE06": 0.35, "PBEsol": 0.27}], "agreement": {"margin": 0.1, "all methods": {"on_each_member's_sign": {"agree": 2, "disagree": 0}, "on_each_pair's_order": {"agree": 1, "disagree": 0}}, "HSE06 against r²SCAN": {"on_each_member's_sign": {"agree": 2, "disagree": 0}, "on_each_pair's_order": {"agree": 1, "disagree": 0}, "mean_difference": 0.03, "mean_absolute_difference_as_percent_of_the_mean_size": 4.2, "mean_absolute_difference_in_changes_between_members_as_percent_of_their_mean_size": 5.3}, "PBEsol against r²SCAN": {"on_each_member's_sign": {"agree": 2, "disagree": 0}, "on_each_pair's_order": {"agree": 1, "disagree": 0}, "mean_difference": -0.095, "mean_absolute_difference_as_percent_of_the_mean_size": 13.3, "mean_absolute_difference_in_changes_between_members_as_percent_of_their_mean_size": 6.7}}}, {"quantity": "N 1s binding energy from the clean face's vacuum level, in eV", "methods_and_checks": ["Plane-wave PAW DFT in VASP 6.6.1, as the difference of total energies with and without a core hole, corrected on a surface for the hole's periodic images. Each functional takes the same structure, which r²SCAN+rVV10 in our DFT code relaxed, mostly from a learned potential's proposal. Each element's binding energies are tied to one measured line, so the functionals' agreement on their size shows little, and it's their changes between members that test them. The runs have a frozen core, and on our test molecules r²SCAN's 2p shifts of Al, Si, P and S were on average 6 to 7% larger than all-electron PySCF's, by up to 0.6 eV, and some metals' were off by as large a share or more. A small shift whose initial- and final-state parts nearly cancel can be off by a larger one. A member with unlike atoms of an element gives the sort that its note names. Unless the quantity names an element, that atom can be of another element from one member to the next, as the one that binds comes first. Outside metals each face has its own zero, its vacuum level, so a change of binding energy between faces includes that of their potentials, and spectra wouldn't show it as it stands. Members can differ in their site and coverage, and their own records have the known errors."], "members": [{"member": "amorphous Al₂O₃ with 7.2 OH per nm²", "note": "1s of N in C8H25MoN4, bonded to H, 2 C and Mo; its sort is unchecked against measurements", "r²SCAN": 404.92, "HSE06": 405.05, "PBEsol": 404.93}, {"member": "amorphous SiO₂ with 4.1 OH per nm²", "note": "1s of N in C8H25MoN4, bonded to H, 2 C and Mo; its sort is unchecked against measurements", "r²SCAN": 404.91, "HSE06": 404.99, "PBEsol": 404.94}], "agreement": {"margin": 0.1, "all methods": {"on_each_member's_sign": {"agree": 2, "disagree": 0}, "on_each_pair's_order": {"agree": 0, "disagree": 0, "too_close_to_tell": 1}}, "HSE06 against r²SCAN": {"on_each_member's_sign": {"agree": 2, "disagree": 0}, "on_each_pair's_order": {"agree": 0, "disagree": 0, "too_close_to_tell": 1}, "mean_difference": 0.105, "mean_absolute_difference_as_percent_of_the_mean_size": 0.0, "mean_absolute_difference_in_changes_between_members_as_percent_of_their_mean_size": null}, "PBEsol against r²SCAN": {"on_each_member's_sign": {"agree": 2, "disagree": 0}, "on_each_pair's_order": {"agree": 0, "disagree": 0, "too_close_to_tell": 1}, "mean_difference": 0.02, "mean_absolute_difference_as_percent_of_the_mean_size": 0.0, "mean_absolute_difference_in_changes_between_members_as_percent_of_their_mean_size": null}}}, {"quantity": "shift from free Mo(NMe2)4's N bonded to 2 C and Mo, in eV", "methods_and_checks": ["Plane-wave PAW DFT in VASP 6.6.1, as the difference of total energies with and without a core hole, corrected on a surface for the hole's periodic images. Each functional takes the same structure, which r²SCAN+rVV10 in our DFT code relaxed, mostly from a learned potential's proposal. Each element's binding energies are tied to one measured line, so the functionals' agreement on their size shows little, and it's their changes between members that test them. The runs have a frozen core, and on our test molecules r²SCAN's 2p shifts of Al, Si, P and S were on average 6 to 7% larger than all-electron PySCF's, by up to 0.6 eV, and some metals' were off by as large a share or more. A small shift whose initial- and final-state parts nearly cancel can be off by a larger one. A member with unlike atoms of an element gives the sort that its note names. Unless the quantity names an element, that atom can be of another element from one member to the next, as the one that binds comes first. Outside metals each face has its own zero, its vacuum level, so a change of binding energy between faces includes that of their potentials, and spectra wouldn't show it as it stands. Members can differ in their site and coverage, and their own records have the known errors."], "members": [{"member": "amorphous Al₂O₃ with 7.2 OH per nm²", "note": "1s of N in C8H25MoN4, bonded to H, 2 C and Mo; counted from free Mo(NMe2)4's N bonded to 2 C and Mo; its sort is unchecked against measurements", "r²SCAN": 1.85, "HSE06": 1.91, "PBEsol": 1.67}, {"member": "amorphous SiO₂ with 4.1 OH per nm²", "note": "1s of N in C8H25MoN4, bonded to H, 2 C and Mo; counted from free Mo(NMe2)4's N bonded to 2 C and Mo; its sort is unchecked against measurements", "r²SCAN": 1.84, "HSE06": 1.85, "PBEsol": 1.68}], "agreement": {"margin": 0.1, "all methods": {"on_each_member's_sign": {"agree": 2, "disagree": 0}, "on_each_pair's_order": {"agree": 0, "disagree": 0, "too_close_to_tell": 1}}, "HSE06 against r²SCAN": {"on_each_member's_sign": {"agree": 2, "disagree": 0}, "on_each_pair's_order": {"agree": 0, "disagree": 0, "too_close_to_tell": 1}, "mean_difference": 0.035, "mean_absolute_difference_as_percent_of_the_mean_size": 1.9, "mean_absolute_difference_in_changes_between_members_as_percent_of_their_mean_size": null}, "PBEsol against r²SCAN": {"on_each_member's_sign": {"agree": 2, "disagree": 0}, "on_each_pair's_order": {"agree": 0, "disagree": 0, "too_close_to_tell": 1}, "mean_difference": -0.17, "mean_absolute_difference_as_percent_of_the_mean_size": 9.2, "mean_absolute_difference_in_changes_between_members_as_percent_of_their_mean_size": null}}}, {"quantity": "C 1s binding energy from the clean face's vacuum level, in eV", "methods_and_checks": ["Plane-wave PAW DFT in VASP 6.6.1, as the difference of total energies with and without a core hole, corrected on a surface for the hole's periodic images. Each functional takes the same structure, which r²SCAN+rVV10 in our DFT code relaxed, mostly from a learned potential's proposal. Each element's binding energies are tied to one measured line, so the functionals' agreement on their size shows little, and it's their changes between members that test them. The runs have a frozen core, and on our test molecules r²SCAN's 2p shifts of Al, Si, P and S were on average 6 to 7% larger than all-electron PySCF's, by up to 0.6 eV, and some metals' were off by as large a share or more. A small shift whose initial- and final-state parts nearly cancel can be off by a larger one. A member with unlike atoms of an element gives the sort that its note names. Unless the quantity names an element, that atom can be of another element from one member to the next, as the one that binds comes first. Outside metals each face has its own zero, its vacuum level, so a change of binding energy between faces includes that of their potentials, and spectra wouldn't show it as it stands. Members can differ in their site and coverage, and their own records have the known errors."], "members": [{"member": "amorphous Al₂O₃ with 7.2 OH per nm²", "note": "1s of C in C8H25MoN4, bonded to 3 H and N; its sort is unchecked against measurements", "r²SCAN": 291.25, "HSE06": 291.32, "PBEsol": 291.15}, {"member": "amorphous SiO₂ with 4.1 OH per nm²", "note": "1s of C in C8H25MoN4, bonded to 3 H and N; its sort is unchecked against measurements", "r²SCAN": 290.32, "HSE06": 290.34, "PBEsol": 290.28}], "agreement": {"margin": 0.1, "all methods": {"on_each_member's_sign": {"agree": 2, "disagree": 0}, "on_each_pair's_order": {"agree": 1, "disagree": 0}}, "HSE06 against r²SCAN": {"on_each_member's_sign": {"agree": 2, "disagree": 0}, "on_each_pair's_order": {"agree": 1, "disagree": 0}, "mean_difference": 0.045, "mean_absolute_difference_as_percent_of_the_mean_size": 0.0, "mean_absolute_difference_in_changes_between_members_as_percent_of_their_mean_size": 5.4}, "PBEsol against r²SCAN": {"on_each_member's_sign": {"agree": 2, "disagree": 0}, "on_each_pair's_order": {"agree": 1, "disagree": 0}, "mean_difference": -0.07, "mean_absolute_difference_as_percent_of_the_mean_size": 0.0, "mean_absolute_difference_in_changes_between_members_as_percent_of_their_mean_size": 6.5}}}, {"quantity": "shift from free Mo(NMe2)4's C bonded to 3 H and N, in eV", "methods_and_checks": ["Plane-wave PAW DFT in VASP 6.6.1, as the difference of total energies with and without a core hole, corrected on a surface for the hole's periodic images. Each functional takes the same structure, which r²SCAN+rVV10 in our DFT code relaxed, mostly from a learned potential's proposal. Each element's binding energies are tied to one measured line, so the functionals' agreement on their size shows little, and it's their changes between members that test them. The runs have a frozen core, and on our test molecules r²SCAN's 2p shifts of Al, Si, P and S were on average 6 to 7% larger than all-electron PySCF's, by up to 0.6 eV, and some metals' were off by as large a share or more. A small shift whose initial- and final-state parts nearly cancel can be off by a larger one. A member with unlike atoms of an element gives the sort that its note names. Unless the quantity names an element, that atom can be of another element from one member to the next, as the one that binds comes first. Outside metals each face has its own zero, its vacuum level, so a change of binding energy between faces includes that of their potentials, and spectra wouldn't show it as it stands. Members can differ in their site and coverage, and their own records have the known errors."], "members": [{"member": "amorphous Al₂O₃ with 7.2 OH per nm²", "note": "1s of C in C8H25MoN4, bonded to 3 H and N; counted from free Mo(NMe2)4's C bonded to 3 H and N; its sort is unchecked against measurements", "r²SCAN": 0.67, "HSE06": 0.69, "PBEsol": 0.6}, {"member": "amorphous SiO₂ with 4.1 OH per nm²", "note": "1s of C in C8H25MoN4, bonded to 3 H and N; counted from free Mo(NMe2)4's C bonded to 3 H and N; its sort is unchecked against measurements", "r²SCAN": -0.25, "HSE06": -0.3, "PBEsol": -0.26}], "agreement": {"margin": 0.1, "all methods": {"on_each_member's_sign": {"agree": 2, "disagree": 0}, "on_each_pair's_order": {"agree": 1, "disagree": 0}}, "HSE06 against r²SCAN": {"on_each_member's_sign": {"agree": 2, "disagree": 0}, "on_each_pair's_order": {"agree": 1, "disagree": 0}, "mean_difference": -0.015, "mean_absolute_difference_as_percent_of_the_mean_size": 7.6, "mean_absolute_difference_in_changes_between_members_as_percent_of_their_mean_size": 7.6}, "PBEsol against r²SCAN": {"on_each_member's_sign": {"agree": 2, "disagree": 0}, "on_each_pair's_order": {"agree": 1, "disagree": 0}, "mean_difference": -0.04, "mean_absolute_difference_as_percent_of_the_mean_size": 8.7, "mean_absolute_difference_in_changes_between_members_as_percent_of_their_mean_size": 6.5}}}, {"quantity": "shift from the substrate's own line, of a surface atom that the species has changed, in eV", "methods_and_checks": ["Plane-wave PAW DFT in VASP 6.6.1, as the difference of total energies with and without a core hole, corrected on a surface for the hole's periodic images. Each functional takes the same structure, which r²SCAN+rVV10 in our DFT code relaxed, mostly from a learned potential's proposal. Each element's binding energies are tied to one measured line, so the functionals' agreement on their size shows little, and it's their changes between members that test them. The runs have a frozen core, and on our test molecules r²SCAN's 2p shifts of Al, Si, P and S were on average 6 to 7% larger than all-electron PySCF's, by up to 0.6 eV, and some metals' were off by as large a share or more. A small shift whose initial- and final-state parts nearly cancel can be off by a larger one. A member with unlike atoms of an element gives the sort that its note names. Unless the quantity names an element, that atom can be of another element from one member to the next, as the one that binds comes first. Outside metals each face has its own zero, its vacuum level, so a change of binding energy between faces includes that of their potentials, and spectra wouldn't show it as it stands. Members can differ in their site and coverage, and their own records have the known errors."], "members": [{"member": "amorphous Al₂O₃ with 7.2 OH per nm²", "note": "1s of surface O bonded to H and Al, and to Mo of the species; its sort is unchecked against measurements", "r²SCAN": 0.79, "HSE06": 0.87, "PBEsol": 0.78}, {"member": "amorphous SiO₂ with 4.1 OH per nm²", "note": "1s of surface O bonded to Si, and to Mo of the species; its sort is unchecked against measurements", "r²SCAN": -2.21, "HSE06": -2.19, "PBEsol": -2.07}], "agreement": {"margin": 0.1, "all methods": {"on_each_member's_sign": {"agree": 2, "disagree": 0}, "on_each_pair's_order": {"agree": 1, "disagree": 0}}, "HSE06 against r²SCAN": {"on_each_member's_sign": {"agree": 2, "disagree": 0}, "on_each_pair's_order": {"agree": 1, "disagree": 0}, "mean_difference": 0.05, "mean_absolute_difference_as_percent_of_the_mean_size": 3.3, "mean_absolute_difference_in_changes_between_members_as_percent_of_their_mean_size": 2.0}, "PBEsol against r²SCAN": {"on_each_member's_sign": {"agree": 2, "disagree": 0}, "on_each_pair's_order": {"agree": 1, "disagree": 0}, "mean_difference": 0.065, "mean_absolute_difference_as_percent_of_the_mean_size": 5.0, "mean_absolute_difference_in_changes_between_members_as_percent_of_their_mean_size": 5.0}}}]}